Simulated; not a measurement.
{"formula": "ErYO2Te", "space_group": "P2_1/m", "property": "effective masses", "method": {"name": "r²SCAN without spin–orbit coupling or phonons, as the bare bands' conductivity masses, averaged over each edge's carriers at 300 K", "program": "Our DFT code and BoltzTraP2 26.3.1", "known_error": "We have no test with 4f electrons in the core, and in our tests against HSE06 with spin–orbit coupling, r²SCAN's mean masses were 8% off for the electrons of 12 semiconductors and 13% off for the holes of nine, which were mostly too light."}, "notes": ["A carrier's mass is the harmonic mean over directions.", "The distance to the next band is the least at one k-point, among the states within 0.1 eV of the edge.", "Spin–orbit coupling on its heavy atoms can change the masses markedly.", "Real 4f levels, which are left out, can lie within the gap, and then take the place of a band edge.", "Coordinates of k are in the reciprocal axes of the conventional cell.", "The remaining notes are on the crystal's structure and ground state.", "Er is calculated as trivalent, with its 4f electrons held in the core, so their moment and levels are left out. Its PAW file is pslibrary's, regenerated with an added f projector that was set by agreement with VASP.", "The gap in r²SCAN is usually too narrow, but the 4f levels that are left out, above all Pr's and Tb's, can really lie inside a wide gap, and make the real one narrower still.", "The ground state's values with spin–orbit coupling are our DFT code's without it, plus the changes that VASP finds in r²SCAN, since our DFT code can't add it with our PAW files that hold 4f electrons in the core."], "caution": "Some of these results are doubtful; see the notes after them.", "values": {"electron_mass_mₑ": 0.65, "electron_masses_by_direction_mₑ": {"at 10° from [10−1]": 0.43, "along b": 0.8, "at 18° from [101]": 0.99}, "electron_density_of_states_mass_mₑ": 1.1, "effective_density_of_conduction_states_at_300_K_per_cm3": 2.9e+19, "conduction_bottom_at": "near k = (0.5, 0.44, −0.5)", "distance_to_the_next_conduction_band_eV": 0.0, "hole_mass_mₑ": 0.57, "hole_masses_by_direction_mₑ": {"along b": 0.21, "at 8° from c": 1.9, "at 8° from the normal to the bc plane": 12}, "hole_density_of_states_mass_mₑ": 2.1, "effective_density_of_valence_states_at_300_K_per_cm3": 7.6e+19, "valence_top_at": "near k = (0.24, 0, −0.1)", "distance_to_the_next_valence_band_eV": 0.27}, "structure": {"cell": {"a": 6.731, "b": 4.039, "c": 7.671, "beta": 106.59}, "sites": [["Er", "2e", 0.1595, 0.25, 0.4115], ["Y", "2e", 0.1684, 0.25, 0.922], ["O", "2e", 0.9812, 0.25, 0.1242], ["O", "2e", 0.9911, 0.25, 0.619], ["Te", "2e", 0.5469, 0.25, 0.7575]], "relaxed_in": "r²SCAN", "starting_structure": "a calculated one from the Alexandria database"}, "ground_state": {"method": "r²SCAN", "program": "our DFT code", "energy_above_hull_meV_per_atom": 0, "magnetic_order_without_4f_moments": "none"}, "notes_on_the_results": {"notes": ["HSE06 puts the valence top at Γ, so the holes' masses may differ from these."]}, "run_times": {"this_property": ["Our DFT code, r²SCAN single point with band energies, 3 runs (10 atoms, 50 k-points): from 7 s (bands at 1 k-point) to 21 s (bands at 75 k-points) on 4 vCPUs (Intel Xeon), summing to 45 s.", "Our DFT code, r²SCAN single point with band energies, 4 runs (10 atoms, 50 k-points): from 15 s (bands at 274 k-points) to 21 s (bands at 320 k-points) on 16 vCPUs (Intel Xeon), summing to 68 s.", "BoltzTraP2, band interpolation and Boltzmann transport (10 atoms, 4 bands, 574 irreducible k-points): 39 s on 4 vCPUs (AMD EPYC).", "Together these used 24 vCPU-minutes."]}}